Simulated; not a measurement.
{"formula": "Ta6MoPt", "space_group": "I4/mmm", "property": "Bader charges", "method": {"name": "r²SCAN, with Bader's analysis of the density", "program": "our DFT code", "known_error": "In our tests on over 100 crystals, our DFT code's and VASP's mean charges of an element differed by 0.01 e in the median, and by about 0.3 e at most, in perchlorates, where our DFT code's match a calculation with all the electrons."}, "notes": ["Sites are numbered by element in the order of the structure's list, and are given only where an element's atoms differ by 0.05 e or more.", "A Bader charge is not an oxidation state: in a salt it's usually smaller, and in an alloy it also counts how the atoms share the space.", "Our own script averages the atoms' charges, and gives any maximum of the density on a bond between two like atoms of a non-metal or metalloid to those atoms.", "Electrons between the atoms, as in an electride, count as an atom's unless the density has a maximum there.", "The values leave out spin–orbit coupling."], "structure": {"cell": {"a": 4.565, "c": 13.246}, "sites": [["Ta", "4e", 0, 0, 0.2481], ["Ta", "8g", 0, 0.5, 0.1231], ["Mo", "2a", 0, 0, 0], ["Pt", "2b", 0, 0, 0.5]], "relaxed_in": "r²SCAN", "starting_structure": "a calculated one from the Alexandria database"}, "values": {"mean_charges_e": {"Ta": 0.37, "Mo": -0.44, "Pt": -1.81}, "charges_of_unlike_sites_e": {"Ta1": 0.08, "Ta2": 0.52}, "mean_basin_volumes_Å3": {"Ta": 16.4, "Mo": 17.8, "Pt": 21.8}}, "ground_state": {"method": "r²SCAN", "program": "our DFT code", "energy_above_hull_meV_per_atom": 46, "magnetic_order": "none"}, "run_times": {"this_property": ["Our DFT code, r²SCAN single point with Bader charges (8 atoms, 800 k-points): 43 s on 4 vCPUs (AMD EPYC)."]}}